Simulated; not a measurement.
{"formula": "WCl3", "space_group": "P1", "property": "effective masses", "method": {"name": "r²SCAN+U+rVV10 without spin–orbit coupling or phonons, as the bare bands' conductivity masses, averaged over each edge's carriers at 300 K", "program": "The DFT code and BoltzTraP2 26.3.1"}, "notes": ["A carrier's mass is the harmonic mean over directions.", "The distance to the next band is the least at one k-point, among the states within 0.1 eV of the edge.", "A density-of-states mass is that of one band with both spins which would hold as many carriers.", "Spin–orbit coupling on its heavy atoms can change the masses markedly.", "The moments are held in their order, which a real crystal may have lost at 300 K. Another order, even of nearly the same energy, can halve or double a heavy mass.", "These masses can depend strongly on the U, and with the same U two codes differed by a quarter in one of our tests. Real carriers in such a crystal may hop as small polarons, which are left out.", "Coordinates of k are in the reciprocal axes of the conventional cell.", "The remaining notes are on the crystal's structure and ground state.", "Another structure of this formula may hold other molecules, as an isomer does, and then isn't a form of the same compound.", "The magnetic orders were compared without spin–orbit coupling, which is strong on W, and can change which is lowest.", "r²SCAN+U+rVV10 can choose the wrong magnetic order, or give one to a crystal that really has none.", "With a U, an order of the d orbitals can distort a crystal far more than it really does."], "caution": "Some of these results are doubtful; see the notes after them.", "values": {"electron_mass_mₑ": 11, "electron_masses_by_direction_mₑ": {"at 4° from b": 5.0, "at 19° from a": 21, "at 4° from the normal to the ab plane": 30}, "electron_density_of_states_mass_mₑ": 7.6, "effective_density_of_conduction_states_at_300_K_per_cm3": 5.3e+20, "conduction_bottom_at": "zone-boundary point k = (0.5, 0, −0.5)", "distance_to_the_next_conduction_band_of_its_spin_eV": 0.6, "distance_to_the_conduction_bottom_of_the_other_spin_eV": 0.03, "hole_mass_mₑ": 3.3, "hole_masses_by_direction_mₑ": {"at 5° from c": 2.0, "at 17° from [1−10]": 3.0, "at 16° from the normal to the ac plane": 14}, "hole_density_of_states_mass_mₑ": 2.3, "effective_density_of_valence_states_at_300_K_per_cm3": 8.7e+19, "valence_top_at": "zone-boundary point k = (0.5, 0, −0.5)", "distance_to_the_next_valence_band_of_its_spin_eV": 0.16, "distance_to_the_valence_top_of_the_other_spin_eV": 0.08}, "structure": {"cell": {"a": 8.559, "b": 9.115, "c": 9.139, "alpha": 110.78, "beta": 108.31, "gamma": 107.91}, "sites": [["W", "1a", 0, 0, 0], ["W", "1a", 0.0461, 0.7204, 0.5332], ["W", "1a", 0.1936, 0.7728, 0.9102], ["W", "1a", 0.2856, 0.0974, 0.8578], ["W", "1a", 0.7646, 0.6262, 0.6714], ["W", "1a", 0.8642, 0.9548, 0.6257], ["Cl", "1a", 0.0667, 0.5657, 0.2779], ["Cl", "1a", 0.1312, 0.2196, 0.7077], ["Cl", "1a", 0.1881, 0.9204, 0.1853], ["Cl", "1a", 0.2296, 0.6006, 0.6622], ["Cl", "1a", 0.2783, 0.2735, 0.1198], ["Cl", "1a", 0.3324, 0.9644, 0.6084], ["Cl", "1a", 0.3673, 0.668, 0.0606], ["Cl", "1a", 0.4924, 0.3725, 0.5699], ["Cl", "1a", 0.4927, 0.0208, 0.0249], ["Cl", "1a", 0.5586, 0.3517, 0.9633], ["Cl", "1a", 0.5611, 0.7057, 0.5048], ["Cl", "1a", 0.6929, 0.0627, 0.4768], ["Cl", "1a", 0.7134, 0.755, 0.9189], ["Cl", "1a", 0.7667, 0.4461, 0.4079], ["Cl", "1a", 0.8212, 0.123, 0.8693], ["Cl", "1a", 0.864, 0.8038, 0.3484], ["Cl", "1a", 0.9234, 0.5072, 0.8225], ["Cl", "1a", 0.9761, 0.1508, 0.2535]], "relaxed_in": "r²SCAN+U+rVV10 (U = 3 eV on W)", "starting_structure": "a calculated one from the Materials Project"}, "ground_state": {"method": "r²SCAN+U+rVV10", "program": "dft", "energy_above_hull_meV_per_atom": 253, "magnetic_order": "ferrimagnetic"}, "notes_on_the_results": {"notes": ["HSE06 puts the conduction bottom at Γ, so the electrons' masses may differ from these.", "The remaining notes are on the crystal's structure and ground state.", "The crystal's relaxation began in space group R-3 with 24 atoms in the primitive cell, and didn't keep that symmetry.", "The crystal lies 253 meV per atom above another structure of this formula, in space group R-3.", "Its opposed W moments are equal, as in an antiferromagnet, and it counts as ferrimagnetic only because no symmetry relates their sites.", "The gap in r²SCAN+U+rVV10 may be too narrow, but a U on Mo or W can also open a gap in a crystal that is really a metal.", "A U works against bonds between atoms of Mo or W, and favours moments in their place: in our tests with r²SCAN, it removed the pairs of MoO₂'s measured structure, and took the real La₂Mo₂O₇ from 9 to 67 meV per atom above the hull. Here such atoms have moments and lie near enough to bond, so those moments, the structure and any gap may be false, and the crystal may seem more stable than it is."], "on_the_method": {"known_error": "We have no test on magnets or on crystals of molecules or on bands as narrow as its electrons' and holes', whose masses depend strongly on the functional and the U, and whose real carriers often hop as small polarons."}}, "run_times": {"this_property": ["r²SCAN+U+rVV10 single point with band energies, 5 runs (24 atoms, 80 k-points, spin-polarised): from 86 s (bands at 1 k-point) to 9.0 min (bands at 320 k-points) on 16 vCPUs, summing to 19 min.", "BoltzTraP2, band interpolation and Boltzmann transport (24 atoms, 12 bands, 304 irreducible k-points): 4 s on 4 vCPUs (AMD EPYC).", "Together these used 5.2 vCPU-hours."]}}